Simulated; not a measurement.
{"formula": "MgNi2O3", "space_group": "P-3m1", "property": "lattice thermal conductivity", "of": {"temperature_K": 300}, "method": {"name": "the phonons' Boltzmann equation with three-phonon, four-phonon and isotope scattering but none by spins, and wave-like tunnelling between branches, on forces from r²SCAN+U", "program": "The DFT code, phono3py 4.13 and FourPhonon 1.3, with our own scripts for the force constants", "known_error": "In our test of r²SCAN near 300 K on 44 crystals that are bonded in three dimensions, it lay typically 13% above single crystals' measured values and 50% above polycrystals', and one in ten was off by a factor of 2. None of those was a metal or a magnet, or held hydrogen."}, "notes": ["The conductivity is a mean over directions, for the perfect lattice as it is at 0 K, whether or not that survives to this temperature.", "The force constants were fitted to the forces in 124 randomly displaced supercells, with Born charges found by perturbation theory with PBEsol+U, on the crystal as relaxed in that, with a U of 6.2 eV on Ni.", "The forces are those of the antiferromagnetic state that was calculated, at 0 K. Heat that the spins carry is left out, and so is their scattering of phonons. That scattering would lower the lattice's part, above all where the spins are disordered. In our test at 300 K, MnF₂, MnO and MnTe, and NiO and Fe₂O₃ with a U, came out at 0.7 to 1.4 times their measured conductivities, but Cr₂O₃ at 3.4 times.", "The strongest bonds set the cubic forces' share, which says little of a loosely held atom.", "The carriers' medians are weighted by the heat that each mode carries, and that of the free path needn't be the product of the other two. These medians follow whichever modes still carry the heat, so more scattering can raise them.", "Branches are counted from the lowest at each wavevector.", "The phonons' mesh has 2,023 wavevectors, and a listed mode's share of the heat is that of all its equivalent wavevectors together. The modes nearest Γ also stand for the longer waves that the mesh misses, so their shares, and those of the lowest frequencies, depend on the mesh.", "Tunnelling between branches is in the conductivity, and is left out of the shares of the heat and of the medians.", "The grains' walls are taken to scatter every phonon. The values by axis within one grain include tunnelling.", "The crystal is taken as perfectly ordered, and any mixing of its elements on one kind of site, as in a solid solution, would usually lower the conductivity, and greatly if their masses differ widely.", "An element's sites are numbered in the order in which the structure lists them.", "The heat capacity and the diffusivity too are the vibrations' alone.", "Wavevectors q are in the reciprocal axes of the conventional cell.", "The remaining notes are on the crystal's structure and ground state.", "In our tests on oxides of divalent Mn or Ni, the gap in r²SCAN with a U was mostly too narrow, by up to 1.8 eV.", "r²SCAN+U can choose the wrong magnetic order, or give one to a crystal that really has none."], "caution": "The crystal's structure or ground state is in some doubt; see the notes after the results.", "values": {"conductivity_W_per_m_K": 23, "conductivity_by_axis_W_per_m_K": {"a": 24, "b": 24, "c": 20}, "isotopically_pure_conductivity_W_per_m_K": 24, "conductivity_in_100_nm_grains_W_per_m_K": 13, "conductivity_by_axis_within_one_100_nm_grain_W_per_m_K": {"a": 15, "b": 15, "c": 9.4}, "frequency_below_which_heat_is_carried_in_100_nm_grains_cm-1": {"50%": 162, "90%": 365}, "percent_of_heat_by_the_lowest_three_branches_in_100_nm_grains": 60, "lattice_thermal_diffusivity_mm2_per_s": 6.5, "isochoric_heat_capacity_MJ_per_m3_K": 3.53, "heat_carriers": {"median_free_path_nm": 53, "median_speed_km_per_s": 4.1, "median_lifetime_ps": 12, "percent_of_heat_capacity_that_carries_half_the_heat": 1.1}, "frequency_below_which_heat_is_carried_cm-1": {"50%": 108, "90%": 306}, "percent_of_heat_by_frequency_cm-1": {"0 to 50": 17, "50 to 100": 29, "100 to 150": 20, "150 to 200": 11, "200 to 250": 6, "250 to 300": 6, "300 to 350": 4, "350 to 400": 3, "over 400": 4}, "percent_of_heat_by_branch": {"1": 34, "2": 19, "3": 22, "4": 3, "5": 4, "6": 2, "7 to 18": 15}, "modes_that_carry_the_most_heat": [{"branch": 2, "at": "q = (1/17, 0, 1/7)", "equivalent_wavevectors": 6, "frequency_cm-1": 45, "speed_km_per_s": 4.3, "lifetime_ps": 210, "percent_of_heat": 5.9}, {"branch": 1, "at": "q = (1/17, 0, 1/7)", "equivalent_wavevectors": 6, "frequency_cm-1": 44, "speed_km_per_s": 4.3, "lifetime_ps": 200, "percent_of_heat": 5.5}, {"branch": 3, "at": "q = (0, 0, 1/7)", "equivalent_wavevectors": 2, "frequency_cm-1": 51, "speed_km_per_s": 7.6, "lifetime_ps": 130, "percent_of_heat": 4.2}, {"branch": 3, "at": "q = (1/17, 0, 0)", "equivalent_wavevectors": 6, "frequency_cm-1": 59, "speed_km_per_s": 7.6, "lifetime_ps": 36, "percent_of_heat": 3.8}, {"branch": 1, "at": "q = (1/17, 1/17, 0)", "equivalent_wavevectors": 6, "frequency_cm-1": 58, "speed_km_per_s": 4.3, "lifetime_ps": 100, "percent_of_heat": 2.6}, {"branch": 3, "at": "q = (0, 1/17, 1/7)", "equivalent_wavevectors": 6, "frequency_cm-1": 77, "speed_km_per_s": 7.4, "lifetime_ps": 25, "percent_of_heat": 2.1}, {"branch": 1, "at": "q = (0, 1/17, 1/7)", "equivalent_wavevectors": 6, "frequency_cm-1": 44, "speed_km_per_s": 4.3, "lifetime_ps": 60, "percent_of_heat": 1.8}, {"branch": 1, "at": "q = (1/17, 0, 0)", "equivalent_wavevectors": 6, "frequency_cm-1": 34, "speed_km_per_s": 4.5, "lifetime_ps": 45, "percent_of_heat": 1.7}], "heat_capacity_weighted_anharmonic_linewidth_percent_of_frequency": 1.1, "cubic_forces_at_classical_thermal_displacements_percent_of_harmonic": 17, "four_phonon_percent_of_heat_carrying_phonons_scattering": 5, "tunnelling_percent_of_conductivity": 2}, "structure": {"cell": {"a": 2.971, "c": 7.21}, "sites": [["Mg", "1a", 0, 0, 0], ["Ni", "2d", "1/3", "2/3", 0.3329], ["O", "1b", 0, 0, 0.5], ["O", "2d", "1/3", "2/3", 0.8353]], "relaxed_in": "r²SCAN+U (U = 2.4 eV on Ni)", "starting_structure": "a calculated one from the Open Quantum Materials Database"}, "ground_state": {"method": "r²SCAN+U", "program": "dft", "energy_above_hull_meV_per_atom": 11, "magnetic_order": "antiferromagnetic"}, "notes_on_the_results": {"notes": ["The conductivity would be 6% higher without four-phonon scattering, and 1% lower in the relaxation-time approximation.", "Our own correction for the longest sound waves, which phono3py's mesh samples poorly, gives 11% of the conductivity.", "By the fitted force constants, the lowest optical mode at Γ is 171 cm⁻¹, moving the atoms mostly perpendicular to c, with 92% of its kinetic energy on Ni; and the lowest mode of the waves that double the cell, at A, is 95 cm⁻¹, moving the atoms mostly perpendicular to c, with 82% of its kinetic energy on Ni and 18% on O (13% on O1). A mode can be low because its atoms are heavy, so these shares needn't show which atom is held most loosely.", "A separate calculation of its harmonic spectrum, by frozen waves, found no imaginary mode at its own wavevectors.", "The remaining notes are on the crystal's structure and ground state.", "Another structure of this formula, one from OQMD in space group Immm, lies 8 meV per atom below the crystal."]}, "run_times": {"this_property": ["Drawing of randomly displaced supercells: 1 s on 4 vCPUs (AMD EPYC).", "r²SCAN+U single point, 106 runs (spin-polarised): from 9 s (18 atoms, 18 k-points) to 27 s (30 atoms, 12 k-points) on 4 vCPUs (AMD EPYC), summing to 31 min.", "r²SCAN+U single point, 22 runs (30 atoms, spin-polarised): from 10 s (20 k-points) to 19 s (36 k-points) on 16 vCPUs (AMD EPYC), summing to 4.6 min.", "PBEsol+U single point, 2 runs (6 atoms, spin-polarised): 6 s (243 k-points) and 10 s (735 k-points) on 4 vCPUs (AMD EPYC).", "PBEsol+U relaxation (6 atoms, 243 k-points, spin-polarised, 5 steps): 10 s on 4 vCPUs (AMD EPYC).", "PBEsol+U single point with band energies, 2 runs (6 atoms, 735 k-points, spin-polarised): 10 s (bands at 13 k-points) and 18 s (bands at 139 k-points) on 4 vCPUs (AMD EPYC).", "PBEsol+U DFPT permittivity and Born charges with their ground state (6 atoms, 243 k-points, further k-points of its own for the field's response, spin-polarised): 28 s on 4 vCPUs (AMD EPYC).", "phono3py and FourPhonon, phonon Boltzmann transport with three-phonon scattering and randomly sampled four-phonon processes, after a fit of force constants to given forces (6 atoms, 2,023 three-phonon q-points): 3.3 min on 16 vCPUs (AMD EPYC).", "Together these used 4.3 vCPU-hours."]}}